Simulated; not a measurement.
{"material": "amorphous SiO₂/largely crystalline HfO₂ with an oxide layer of 75% Li and 25% Sr", "family": "dipole layers between amorphous silica and largely crystalline hafnia", "design": {"dopant": "Sr", "codopant": "Li", "share": 75}, "added_cations_1e14_per_cm2": {"Li": 5.44, "Sr": 1.81}, "method": "Learned potentials made this structure. NEP89 quenched the two films, and PET-MAD relaxed them, and then, with every mass set to 25 u, melted the middle of the stack at 5000 K, held it at 3200 K for 4.5 ps, cooled it to 1400 K in 9 ps and then to 100 K, and relaxed it. r²SCAN at 500 eV (PAW, Γ point, dipole correction) then relaxed it for up to 12 steps, towards 0.12 eV/Å. Atoms tagged 0 stayed where the potentials put them, and those tagged 2 moved as one body. The undoped stacks' and crystalline oxides' values were calculated beforehand in the DFT code, with the same PAW files. A threshold shift is the vacuum step of a blank, which is the same stack with a layer of HfO₂, less this stack's.", "check_against_measurements": "This method missed its check: for six elements, differences between mean shifts were 0.32 V off, where 0.25 was allowed and predicting no change gives 0.44. That supports a large change's direction, and not its size. The other quantities are unchecked. No measured shift was compared for Li. Measured with Sr alone, in other stacks: the most negative of five caps of unknown dose (Kirsch et al., Applied Physics Letters, 2008), whose shifts were 0.25 to 0.6 V in size (Sivasubramani et al., VLSI Symposium 2007).", "limits": "There is no silicon channel, gate metal or fixed charge, and the layer was put at the interface by hand. The potentials have no explicit long-range electrostatics. PET-MAD's energies favour large dipoles more than r²SCAN's do, so it probably exaggerates differences between layers. The slab's free faces can set its gap. The melt's height is fixed by an assumed volume for each oxide, which the added thickness mostly repeats.", "note": "This is one small glass. Its step scatters from glass to glass by 0.6 to 1.2 V, depending on the layer, so only the mean of many is a prediction. A state's shares are as the DFT code divides it among the atoms, and another division would give other shares.", "zero_of_the_shifts": "The blank only adds HfO₂ to HfO₂, which should shift nothing, yet its vacuum step lies 0.26 ± 0.05 V from that of the stack with no layer, for an unknown cause. So the zero of these shifts is unsure by about that much, and those from the blank were mostly more negative than the measured ones.", "threshold_shift_of_all_cells_V": {"mean": -1.035, "standard_error": 0.076, "cells": 128, "mean_from_the_stack_with_no_layer": -0.77}, "r2SCAN": {"vacuum_step_hafnia_less_silica_eV": 0.612, "slab_gap_eV": 3.391, "highest_filled_state_shares": {"O": 0.91, "Si": 0.0, "Hf": 0.04, "Li": 0.01, "Sr": 0.04}, "lowest_empty_state_shares": {"O": 0.66, "Si": 0.31, "Hf": 0.0, "Li": 0.03, "Sr": 0.0}, "threshold_shift_V": -2.615, "largest_force_left_eV_per_angstrom": 0.089, "dopants": {"Li": {"effective_coordination_number": 3.21, "oxygen_bond_angstrom": 1.998, "share_of_its_oxygens_on_Si": 0.8, "share_of_its_oxygens_on_Hf": 0.4}, "Sr": {"effective_coordination_number": 5.27, "oxygen_bond_angstrom": 2.506, "share_of_its_oxygens_on_Si": 0.6, "share_of_its_oxygens_on_Hf": 0.5}}, "Si_O_Si_bridges": 42, "oxygens_on_one_Si": 12, "O_O_bonds": 0}, "structure_from_the_learned_potentials": {"cell_angstrom": [10.5, 10.5, 29.0], "elements": "O O Si O Si Si Si O O O O Si O O O O O O O Si O Si O Si O Si Si O O Si O Si O O O O O Si O O Si O Si Si O O Si O O O O Si Si O O O Si O Si O O O O O O O O Si O Si Si O Hf O O Hf O Hf O O Hf O Hf O O O O O Hf Hf O O Hf O O O O Hf O O Hf O O O O O O O Hf Hf O O O O Hf O Hf O Hf Hf O O Hf Hf Hf O O Hf O O Hf O Hf O O O O Hf O Hf O O O O O O Li Li Li Li Li O Sr Sr O Li O", "tags": "0111000110110110100101010110110110111100010001011111101100011000100111012211111112222121122112112121121111221221212222211222112122222111221121211111111111111", "positions_angstrom": [[1.367, 3.552, 9.459], [0.802, 4.663, 11.746], [6.664, 5.184, 10.033], [4.354, 2.373, 13.878], [2.68, 0.043, 7.664], [1.785, 3.06, 7.962], [7.221, 2.867, 6.347], [6.896, 8.573, 14.686], [9.073, 9.025, 11.377], [1.906, 1.447, 7.895], [6.692, 9.364, 11.93], [6.076, 9.138, 13.421], [5.672, 4.278, 9.051], [6.321, 8.758, 17.493], [5.093, 7.884, 13.18], [3.459, 10.0, 9.01], [2.089, 3.553, 14.291], [0.466, 3.497, 7.037], [2.461, 7.602, 8.989], [10.424, 5.915, 12.297], [6.526, 1.433, 5.946], [7.424, 8.581, 16.241], [8.234, 2.994, 7.7], [7.82, 9.917, 10.962], [9.153, 5.465, 6.97], [4.62, 6.874, 11.97], [9.394, 1.727, 12.246], [6.089, 9.77, 7.18], [8.259, 0.999, 11.252], [5.238, 1.316, 14.806], [8.081, 5.749, 9.288], [0.146, 8.729, 11.246], [2.6, 2.777, 11.768], [5.876, 3.805, 6.56], [1.14, 9.73, 15.074], [0.337, 7.14, 11.317], [5.852, 6.248, 10.947], [1.248, 3.3, 11.048], [10.291, 7.312, 8.283], [7.688, 7.738, 7.758], [4.943, 3.433, 7.871], [0.037, 2.204, 11.201], [8.811, 6.591, 8.09], [9.366, 3.856, 6.817], [3.839, 0.305, 6.516], [3.822, 8.015, 11.07], [5.399, 0.698, 6.912], [3.821, 5.702, 12.663], [8.855, 5.57, 12.135], [6.797, 4.803, 13.585], [5.668, 0.169, 13.74], [6.44, 3.724, 16.214], [7.833, 4.363, 12.505], [5.242, 8.067, 8.97], [7.242, 3.961, 10.99], [0.287, 6.126, 13.821], [3.756, 8.474, 9.541], [8.5, 3.417, 5.428], [6.584, 8.789, 8.347], [2.21, 0.965, 13.567], [7.925, 4.416, 16.205], [1.533, 9.385, 7.367], [3.312, 3.668, 7.66], [7.314, 9.8, 9.396], [10.042, 0.844, 13.437], [0.505, 9.265, 9.76], [5.182, 1.82, 8.103], [0.948, 10.467, 13.685], [8.722, 3.029, 12.947], [2.797, 2.457, 13.382], [1.046, 8.33, 8.546], [0.98, 9.456, 12.403], [8.408, 9.665, 22.038], [4.91, 0.6, 23.565], [1.465, 5.466, 16.172], [1.418, 0.152, 18.391], [1.478, 9.405, 19.966], [4.811, 5.271, 18.266], [6.718, 0.889, 18.1], [8.358, 9.379, 19.777], [10.177, 2.8, 19.413], [10.155, 5.532, 21.756], [1.403, 4.413, 22.042], [3.158, 0.277, 21.753], [3.156, 5.524, 21.747], [10.211, 4.066, 17.836], [10.158, 0.282, 21.745], [6.191, 3.494, 17.824], [1.486, 5.401, 18.134], [6.658, 7.0, 23.138], [1.406, 0.599, 23.566], [3.041, 9.313, 17.814], [4.806, 0.135, 18.096], [1.403, 3.041, 23.516], [10.225, 6.563, 17.937], [8.206, 7.165, 16.322], [4.902, 3.042, 23.52], [8.522, 5.455, 18.075], [3.155, 2.998, 21.56], [8.506, 1.63, 19.69], [6.658, 2.494, 19.502], [8.405, 5.852, 23.572], [10.367, 9.269, 17.988], [1.398, 4.127, 19.893], [1.462, 6.894, 19.666], [1.364, 1.601, 19.81], [10.156, 8.255, 21.559], [6.656, 8.254, 21.555], [6.598, 7.826, 19.405], [10.157, 7.002, 23.144], [4.907, 5.851, 23.561], [6.602, 6.141, 18.123], [10.158, 3.006, 21.558], [8.349, 4.152, 19.731], [3.158, 6.997, 23.135], [3.157, 8.25, 21.551], [10.158, 1.749, 23.14], [6.658, 0.281, 21.748], [6.658, 1.747, 23.143], [3.119, 2.71, 19.466], [10.271, 1.338, 17.837], [8.408, 0.599, 23.566], [1.407, 9.664, 22.037], [3.157, 1.747, 23.144], [10.196, 7.939, 19.483], [4.862, 4.091, 19.927], [8.406, 8.294, 23.511], [3.194, 7.968, 19.401], [4.906, 8.292, 23.509], [8.409, 3.041, 23.514], [4.906, 4.409, 22.041], [6.658, 5.528, 21.75], [8.407, 4.416, 22.043], [3.117, 3.992, 17.903], [4.553, 0.479, 15.996], [8.425, 6.884, 19.63], [1.409, 8.292, 23.51], [4.908, 9.663, 22.037], [4.848, 1.538, 19.656], [8.643, 0.134, 18.187], [1.409, 5.851, 23.567], [3.053, 1.295, 17.951], [6.652, 3.002, 21.562], [4.945, 9.352, 19.763], [3.263, 6.544, 17.908], [4.88, 6.808, 19.775], [2.939, 9.91, 15.799], [3.025, 4.296, 15.939], [7.817, 2.487, 9.761], [2.186, 5.405, 13.639], [7.183, 5.983, 15.088], [6.398, 2.31, 15.388], [10.364, 3.903, 15.319], [0.124, 7.656, 15.773], [5.181, 4.735, 15.939], [4.969, 4.633, 13.842], [8.371, 9.87, 16.344]]}, "structure_after_r2SCAN": {"cell_angstrom": [10.5, 10.5, 29.0], "elements": "O O Si O Si Si Si O O O O Si O O O O O O O Si O Si O Si O Si Si O O Si O Si O O O O O Si O O Si O Si Si O O Si O O O O Si Si O O O Si O Si O O O O O O O O Si O Si Si O Hf O O Hf O Hf O O Hf O Hf O O O O O Hf Hf O O Hf O O O O Hf O O Hf O O O O O O O Hf Hf O O O O Hf O Hf O Hf Hf O O Hf Hf Hf O O Hf O O Hf O Hf O O O O Hf O Hf O O O O O O Li Li Li Li Li O Sr Sr O Li O", "tags": "0111000110110110100101010110110110111100010001011111101100011000100111012211111112222121122112112121121111221221212222211222112122222111221121211111111111111", "positions_angstrom": [[1.367, 3.552, 9.459], [0.82, 4.599, 11.74], [6.667, 5.173, 10.039], [4.371, 2.348, 13.809], [2.68, 0.043, 7.664], [1.785, 3.06, 7.962], [7.221, 2.867, 6.347], [6.915, 8.583, 14.563], [9.068, 8.943, 11.346], [1.906, 1.447, 7.895], [6.67, 9.27, 11.835], [6.054, 9.116, 13.332], [5.672, 4.278, 9.051], [6.418, 8.723, 17.349], [5.05, 7.871, 13.158], [3.459, 10.0, 9.01], [2.031, 3.376, 14.189], [0.466, 3.497, 7.037], [2.461, 7.602, 8.989], [10.463, 5.874, 12.233], [6.526, 1.433, 5.946], [7.502, 8.57, 16.089], [8.234, 2.994, 7.7], [7.836, 9.867, 10.952], [9.153, 5.465, 6.97], [4.579, 6.844, 11.968], [9.456, 1.675, 12.23], [6.089, 9.77, 7.18], [8.302, 0.938, 11.258], [5.295, 1.281, 14.68], [8.081, 5.749, 9.288], [0.14, 8.649, 11.222], [2.695, 2.767, 11.662], [5.876, 3.805, 6.56], [1.267, 9.767, 15.057], [0.339, 7.061, 11.189], [5.828, 6.219, 10.947], [1.292, 3.26, 11.037], [10.291, 7.312, 8.283], [7.688, 7.738, 7.758], [4.943, 3.433, 7.871], [0.106, 2.133, 11.189], [8.811, 6.591, 8.09], [9.366, 3.856, 6.817], [3.839, 0.305, 6.516], [3.802, 7.999, 11.06], [5.399, 0.698, 6.912], [3.776, 5.679, 12.666], [8.894, 5.512, 12.064], [6.824, 4.777, 13.51], [5.683, 0.173, 13.558], [6.504, 3.678, 16.057], [7.877, 4.318, 12.458], [5.242, 8.067, 8.97], [7.257, 3.923, 10.952], [0.308, 6.156, 13.742], [3.756, 8.474, 9.541], [8.5, 3.417, 5.428], [6.584, 8.789, 8.347], [2.304, 0.838, 13.291], [7.982, 4.381, 16.044], [1.533, 9.385, 7.367], [3.312, 3.668, 7.66], [7.314, 9.8, 9.396], [10.119, 0.801, 13.414], [0.505, 9.265, 9.76], [5.182, 1.82, 8.103], [1.03, 10.412, 13.631], [8.763, 2.982, 12.902], [2.833, 2.367, 13.264], [1.046, 8.33, 8.546], [0.947, 9.293, 12.438], [8.469, 9.584, 21.863], [4.971, 0.52, 23.39], [1.563, 5.354, 15.98], [1.484, 0.085, 18.201], [1.544, 9.33, 19.773], [4.877, 5.214, 18.106], [6.788, 0.841, 17.941], [8.417, 9.3, 19.603], [10.25, 2.717, 19.251], [10.217, 5.452, 21.581], [1.465, 4.333, 21.867], [3.219, 0.196, 21.578], [3.218, 5.443, 21.572], [10.264, 4.001, 17.68], [10.219, 0.201, 21.57], [6.266, 3.437, 17.659], [1.557, 5.331, 17.966], [6.719, 6.919, 22.963], [1.467, 0.518, 23.391], [3.12, 9.235, 17.637], [4.889, 0.077, 17.969], [1.464, 2.96, 23.341], [10.294, 6.493, 17.762], [8.286, 7.16, 16.144], [4.964, 2.962, 23.345], [8.585, 5.388, 17.947], [3.217, 2.918, 21.385], [8.581, 1.553, 19.529], [6.728, 2.426, 19.343], [8.466, 5.772, 23.397], [10.418, 9.204, 17.819], [1.465, 4.051, 19.706], [1.529, 6.813, 19.492], [1.427, 1.518, 19.626], [10.218, 8.175, 21.384], [6.718, 8.173, 21.38], [6.668, 7.752, 19.25], [10.219, 6.922, 22.969], [4.968, 5.77, 23.386], [6.673, 6.093, 17.938], [10.219, 2.925, 21.383], [8.402, 4.076, 19.565], [3.219, 6.917, 22.96], [3.218, 8.169, 21.376], [10.22, 1.668, 22.965], [6.72, 0.2, 21.573], [6.719, 1.666, 22.968], [3.191, 2.635, 19.3], [10.334, 1.283, 17.654], [8.47, 0.518, 23.391], [1.468, 9.583, 21.862], [3.219, 1.666, 22.969], [10.267, 7.871, 19.315], [4.932, 4.016, 19.749], [8.468, 8.214, 23.336], [3.258, 7.897, 19.231], [4.968, 8.211, 23.334], [8.47, 2.96, 23.338], [4.968, 4.329, 21.866], [6.719, 5.448, 21.575], [8.469, 4.335, 21.868], [3.194, 3.918, 17.738], [4.656, 0.408, 15.86], [8.498, 6.804, 19.47], [1.47, 8.212, 23.335], [4.97, 9.583, 21.862], [4.918, 1.465, 19.504], [8.708, 0.075, 18.034], [1.47, 5.771, 23.392], [3.129, 1.228, 17.784], [6.713, 2.921, 21.388], [5.011, 9.273, 19.598], [3.322, 6.479, 17.731], [4.943, 6.731, 19.597], [3.093, 9.763, 15.75], [3.078, 4.108, 15.844], [7.748, 2.402, 9.833], [2.156, 5.396, 13.871], [7.276, 5.959, 15.004], [6.478, 2.268, 15.218], [10.371, 3.758, 15.265], [0.192, 7.647, 15.666], [5.228, 4.667, 15.789], [5.0, 4.634, 13.797], [8.444, 9.865, 16.16]]}, "run_times": ["melt and quench of 2 cells with the learned potential PET-MAD, 64 runs (157 atoms): 3,216 to 5,076 s each on 4 vCPUs (AMD EPYC).", "r²SCAN relaxation, 128 runs (157 atoms): 80 to 782 s each on 16 vCPUs (AMD EPYC, Intel Xeon).", "HSE06 single point, 4 runs (157 atoms): 375 to 654 s each on 16 vCPUs (AMD EPYC)."]}